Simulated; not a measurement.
{"formula": "TmCd", "space_group": "Pm-3m", "property": "the elastic constants, and the bulk, shear and Young's moduli", "method": {"name": "small strains, starting from the crystal as relaxed in revTPSS", "program": "VASP 6.6.1", "run_in": "revTPSS", "as_run": ["VASP strained the relaxed crystal, in revTPSS."], "in_general": "The cell is strained slightly along each independent direction, its atoms are relaxed, and the elastic constants are read from the stresses, in the ground state's own method and magnetic order. The moduli are Hill's means for a dense polycrystal at 0 K. They say how a perfect crystal gives at first, and nothing of when it yields or breaks. Our DFT code, VASP or ABINIT gives the forces and stresses, and our own scripts fit the constants to them. Outside our DFT code they also relax the atoms, and they correct VASP's stress for its cutoff.", "caveats": ["Our PAW files hold the 4f electrons of Tm in the core, as those of a trivalent ion, so its 4f moments and levels are left out unless a method treats that shell by name."]}, "notes": ["VASP strained the relaxed crystal, in revTPSS."], "caution": "Some of these results are doubtful; see the notes after them.", "structure": {"cell": {"a": 3.642}, "sites": [["Tm", "1a", 0, 0, 0], ["Cd", "1b", 0.5, 0.5, 0.5]], "relaxed_in": "revTPSS", "starting_structure": "a measured one from the Crystallography Open Database"}, "values": {"bulk_modulus_in_GPa": 69, "shear_modulus_in_GPa": 32, "Young's_modulus_in_GPa": 84}, "notes_on_the_results": {"notes": ["Elastic constants in GPa (atoms relaxed under strains of about 2%): C₁₁ = 88.8, C₁₂ = 58.6, C₄₄ = 53.6.", "A polycrystal, by Hill's mean: bulk modulus 68.6 GPa, shear modulus 32.4 GPa, Young's modulus 83.9 GPa, Poisson's ratio 0.30. The crystal is so anisotropic that the mean is only a rough guide, since Reuss's and Voigt's bounds put the shear modulus between 26.5 and 38.2 GPa."]}, "run_times": {"this_calculation": ["The learned potential PET-OMat, finite-difference Hessian to precondition DFT's relaxation, 2 runs (2 atoms): 1 s each on 4 vCPUs (AMD EPYC).", "VASP, revTPSS relaxation in a fixed cell for the elastic constants, 2 runs (2 atoms, 22×22×22 k-mesh, 1 step): 3.0 to 3.5 min each on 16 vCPUs (AMD EPYC).", "Together these used 1.7 vCPU-hours."]}}